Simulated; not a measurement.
{"formula": "GdNi2", "space_group": "Fd-3m", "property": "orbital make-up of the electronic states", "method": {"name": "r²SCAN, with Löwdin's projections of the states", "program": "our DFT code", "known_error": "In our tests on 61 crystals, our DFT code and VASP agreed within 0.05 eV on a centre and 1 point on a share nine times in ten, but another choice of orbitals often changes a share by 10 to 60% of itself, and typically moves a centre by 0.1 eV, or by 0.3 for an early metal's d and 0.7 for a metal's p."}, "notes": ["Our DFT code projects the states on free atoms' orbitals, made orthogonal by Löwdin's method, and our own script averages over energy, so counts and shares are approximate.", "A shell's centre is the mean energy of the middle 80% of its filled states, over all its element's atoms, and its marks are the means around their 10% and 90% points. Its count includes its share of the bonds, so a formally empty shell has one too.", "r²SCAN puts Gd's filled 4f states about 3 eV too high, and its empty ones too low.", "Energies are from the Fermi level, and states are counted down to −12 eV, or −17 for Gd 5d. A shell may have gaps between its marks, so its centre is a mean and needn't be a level. Weight in a distant band can pull a mark far out, and the centre too.", "Densities of states are of both spins, and are converged to about 5%, except beside narrow peaks and in dips. Those at the Fermi level are averaged over about 0.1 eV, so beside a steep edge they take in its tail.", "The rest of the states lies in shells that aren't named, such as most elements' outer s, or in no orbital, as between the atoms. Most metals' empty p shells aren't projected on, so their neighbours' counts and shares take in part of that weight.", "The d shell of Gd is wide enough to take in part of the neighbours' states, so its weight in the filled states and at the Fermi level can be too high.", "These states are calculated without spin–orbit coupling, which would split Gd 4f.", "The remaining notes are on the crystal's structure and ground state.", "r²SCAN can choose the wrong magnetic order in a metal."], "values": {"filled_shells": {"Gd 5d": {"electrons_per_atom": 2.4, "centre_eV": -2.69, "lower_mark_eV": -4.8, "upper_mark_eV": -0.7}, "Gd 4f": {"electrons_per_atom": 7.1, "centre_eV": -5.06, "lower_mark_eV": -5.2, "upper_mark_eV": -4.9}, "Ni 3d": {"electrons_per_atom": 8.8, "centre_eV": -1.95, "lower_mark_eV": -3.2, "upper_mark_eV": -0.8}}, "states_at_the_fermi_level_per_eV_per_atom": 0.38, "mean_states_per_eV_per_atom_in_ranges_from_the_fermi_level": {"−1.5 to 0 eV": 1.55, "−0.3 to 0 eV": 0.66, "0 to 0.3 eV": 0.41, "0 to 1.5 eV": 0.84}, "shares_at_the_fermi_level_percent": {"Ni 3d": 49, "Gd 5d": 26, "Gd 4f": 2, "the rest": 23}, "states_at_the_fermi_level_per_eV_per_atom_of_its_element": {"Gd 5d": 0.3, "Gd 4f": 0.021, "Ni 3d": 0.28}}, "structure": {"origin_choice": 2, "cell": {"a": 7.146}, "sites": [["Gd", "8a", 0.125, 0.125, 0.125], ["Ni", "16d", 0.5, 0.5, 0.5]], "relaxed_in": "r²SCAN", "starting_structure": "a calculated one from the Materials Project"}, "ground_state": {"method": "r²SCAN", "program": "our DFT code", "energy_above_hull_meV_per_atom": 0, "magnetic_order": "ferromagnetic"}, "notes_on_the_results": {"notes": ["Within 1.5 eV of the Fermi level the density of states, per eV and atom and averaged over about 0.1 eV, is highest (2.88) at −1.10 eV. It stays above half of that from −2.88 to −0.78 eV, which reaches beyond those 1.5 eV. Within 1.5 eV of the Fermi level it is lowest (0.37) at +0.05 eV."]}, "run_times": {"this_property": ["Our DFT code, r²SCAN single point with density of states (6 atoms, 9×9×9 k-mesh, 16×16×16 k-mesh for the density of states, spin-polarised): 49 s on 4 vCPUs (AMD EPYC)."]}}